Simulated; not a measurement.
{"formula": "Sm3GaC", "space_group": "Pm-3m", "property": "plasma frequency and Fermi velocity", "method": {"name": "r²SCAN", "program": "Our DFT code and BoltzTraP2 26.3.1", "known_error": "In our tests on 28 metals, its plasma frequencies missed the measured ones by 13% in the median and were mostly too high, most of all in the magnets Fe and FeSn, at 1.7 and 2.6 times the measured."}, "notes": ["BoltzTraP2 interpolated the bands from 7308 irreducible k-points. The sums over the Fermi surface are at 300 K, without spin–orbit coupling. The plasma frequency is Drude's, unscreened. All electrons are taken to have one mean free path λ, which isn't calculated. Correlations that make electrons heavier are left out.", "The remaining notes are on the crystal's structure and ground state.", "Sm is calculated as trivalent, with its 4f electrons held in the core, so their moment and levels are left out. Its PAW file is pslibrary's, regenerated with an added f projector that was set by agreement with VASP."], "caution": "Some of these results are doubtful; see the notes after them.", "values": {"plasma_frequency_eV": 1.35, "rms_fermi_velocity_1e5_m_per_s": 2.7, "resistivity_times_mean_free_path_1e-16_ohm_m2": 77.0}, "structure": {"cell": {"a": 4.982}, "sites": [["Sm", "3c", 0, 0.5, 0.5], ["Ga", "1a", 0, 0, 0], ["C", "1b", 0.5, 0.5, 0.5]], "relaxed_in": "r²SCAN", "starting_structure": "a calculated one from the Materials Project"}, "ground_state": {"method": "r²SCAN", "program": "our DFT code", "energy_above_hull_meV_per_atom": 17, "magnetic_order_without_4f_moments": "none"}, "notes_on_the_results": {"notes": ["On their own k-mesh, these sums have 0.24 states per eV and atom at the Fermi level.", "In this method it has few carriers, whose number rests on a slight overlap of the bands, so these figures are only rough."]}, "run_times": {"this_property": ["Our DFT code, r²SCAN single point with band energies, 9 runs (5 atoms, 500 k-points): from 10 s (bands at 40 k-points) to 22 s (bands at 320 k-points) on 4 vCPUs (AMD EPYC), summing to 2.5 min.", "Our DFT code, r²SCAN single point with band energies, 6 runs (5 atoms, 500 k-points): from 8 s (bands at 408 k-points) to 18 s (bands at 2,436 k-points) on 16 vCPUs (AMD EPYC), summing to 94 s.", "BoltzTraP2, band interpolation and Boltzmann transport, 6 runs (5 atoms, 7 bands): from 2 s (40 irreducible k-points) to 91 s (2,660 irreducible k-points) on 4 vCPUs (AMD EPYC), summing to 2.0 min.", "BoltzTraP2, band interpolation and Boltzmann transport (5 atoms, 7 bands, 7,308 irreducible k-points): 9.3 min on 32 vCPUs (AMD EPYC).", "Together these used 5.7 vCPU-hours."]}}